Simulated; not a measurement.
{"formula": "Ge", "space_group": "Fd-3m", "property": "a dopant's or impurity's charge states, levels and formation energy", "of": {"defect": "V on Ge's site"}, "series": ["Guests on Ge's site in Ge (Fd-3m)", "V on Ge's site in different crystals"], "results": {"r²SCAN": {"method": {"name": "r²SCAN supercell at one k-point, searched from several starting structures in PBEsol, corrected for its size, and set against HSE06's band edges, with the energies of the states that are stable or nearly so from a larger supercell of 128 atoms at four k-points", "program": "VASP 6.6.1 for the supercells and the alignment of the band edges, and our DFT code for the host's permittivities, gap in HSE06 and competing phases, with our own scripts for the search, the relaxations and the size correction", "known_error": "As it's run here, against 45 measured levels of 3d metals on a site (19 in Si or Ge), this method was 0.21 eV off on average, or 17% of the gap (101% at worst), and mostly too high, where guessing mid-gap is 24% off. Any that it didn't find in the gap (8) count as at its edge. That missed our pass mark, since it often mistook the change from one guest to another. As it's run here, 30 levels of 3d metals were 0.19 eV from measured ones on average, or 22% of their mean depth, and mostly too high. Any that it didn't find in the gap (1) count as at its edge. For impurities of all sorts it missed our pass mark in Ge, since it lacked over a fifth of the levels and it often mistook the change from one guest to another: 29 levels were 24% of the gap off on average, and mostly too high. The tests of the method as it's run here weren't blind: the calculation, and our rules for which values count, were refined after results on those cases had been seen, though nothing was fitted to them. With earlier builds and no larger supercell, a blind test passed our mark on 28 levels of Ti to Cu, nearly all in tetrahedral semiconductors, whose depths were 0.18 eV from measured ones on average (21% of the mean depth), though both in gaps of over 3.5 eV were 0.8 eV too high. Formation energies were checked only for 8 interstitial 3d metals in Si, and were 0.43 eV (16%) from measured ones on average, and mostly too low.", "formation_energies": "They are VASP's, all lowered by 0.04 eV, which is our DFT code's difference from it on single points at a charge of −1, each with its own elements. That is because VASP's PAW files here are lighter."}, "values": {"host_band_gap_in_HSE06_eV": 0.76, "stable_charges": [0, -1], "further_charges_may_be_stable": true, "transition_levels": [{"charges": "0/-1", "above_valence_band_eV": null, "below_conduction_band_eV": null}], "formation_energy_with_fermi_level_at_valence_band_top_eV": {"0": null, "-1": 2.54}, "formation_energy_with_fermi_level_in_mid_gap_eV": 2.16, "growth_for_these_energies": {"favours_the_defect": "most", "chemical_potentials_from_elements_at_0_K_eV": {"V": -0.68, "Ge": 0.0}, "in_equilibrium_with": ["solid V₅Ge₃ from the Materials Project"]}, "unpaired_electrons": {"-1": 2}}, "bader_charges": {"method": "Bader's partition of r²SCAN's density in our DFT code, on VASP's structures and spins, in units of e. They are usually much smaller than formal charges.", "by_the_cell's_charge": {"−1": {"guest": 1.0, "atom_that_it_replaces": 0.0, "nearest_neighbours": [{"element": "Ge", "count": 4, "mean_charge": -0.28, "in_the_perfect_crystal": 0.0}]}}}, "second_code": {"method": "Our DFT code repeated the stable states in r²SCAN as single points on VASP's structures and spins, with its own PAW files and its own energies of the elements. It then searched each for a lower electronic state, with the spin free and the atoms held. The structures, the band edges, any change in a larger supercell and any hydrogen-like estimate are taken from the first calculation, so those aren't checked.", "formation_energy_from_the_elements_in_mid_gap": {"VASP_eV": 1.53, "dft_eV": 1.48, "difference_as_percent": -2.8}, "search_by_charge": {"−1": "It found no state more than 0.05 eV lower."}}}, "HSE06": {"method": {"name": "HSE06 supercell at one k-point, with the atoms relaxed from where r²SCAN left them after a search in PBEsol, and corrected for its size, with r²SCAN's changes of energy in a larger supercell of 128 atoms at four k-points", "program": "Our DFT code, after the semilocal runs in VASP 6.6.1, with our own scripts for the search, the relaxations and the size correction", "known_error": "As it's run here, against 45 measured levels of 3d metals on a site (19 in Si or Ge), this method was 0.18 eV off on average, or 16% of the gap (101% at worst), where guessing mid-gap is 24% off. Any that it didn't find in the gap (7) count as at its edge. That missed our pass mark, since it often mistook the change from one guest to another. As it's run here, 30 levels of 3d metals were 0.18 eV from measured ones on average, or 21% of their mean depth. Any that it didn't find in the gap (5) count as at its edge. For impurities of all sorts it missed our pass mark in Ge, since it lacked over a fifth of the levels and it often mistook the change from one guest to another: 30 levels were 24% of the gap off on average, and mostly too high. The tests of the method as it's run here weren't blind: the calculation, and our rules for which values count, were refined after results on those cases had been seen, though nothing was fitted to them."}, "values": {"host_band_gap_eV": 0.76, "stable_charges": [0, -1], "further_charges_may_be_stable": true, "transition_levels": [{"charges": "0/-1", "above_valence_band_eV": 0.04, "below_conduction_band_eV": 0.72, "doubt": "Its hole may be widely spread, which in so small a cell makes it too deep"}]}}, "DD-RSH-CAM": {"method": {"name": "DD-RSH-CAM supercell at one k-point, with the atoms relaxed from where r²SCAN left them after a search in PBEsol, and corrected for its size, with r²SCAN's changes of energy in a larger supercell of 128 atoms at four k-points", "program": "Our DFT code, after the semilocal runs in VASP 6.6.1, with our own scripts for the search, the relaxations and the size correction", "known_error": "As it's run here, against 42 measured levels of 3d metals on a site (19 in Si or Ge), this method was 0.23 eV off on average, or 19% of the gap (89% at worst), where guessing mid-gap is 24% off. Any that it didn't find in the gap (7) count as at its edge. That missed our pass mark, since it often mistook the change from one guest to another. It gave no value for 3 more. As it's run here, 27 levels of 3d metals were 0.44 eV from measured ones on average, or 51% of their mean depth. We count that as a miss. Any that it didn't find in the gap (7) count as at its edge. It gave no value for 3 more, which may be the harder ones. For impurities of all sorts it missed our pass mark in Ge, since it lacked over a fifth of the levels and it often mistook the change from one guest to another: 30 levels were 23% of the gap off on average, and mostly too high. The tests of the method as it's run here weren't blind: the calculation, and our rules for which values count, were refined after results on those cases had been seen, though nothing was fitted to them."}, "values": {"host_band_gap_eV": 0.71, "stable_charges": [0, -1], "further_charges_may_be_stable": true, "transition_levels": [{"charges": "0/-1", "above_valence_band_eV": 0.14, "below_conduction_band_eV": 0.57, "doubt": "Its hole may be widely spread, which in so small a cell makes it too deep"}]}}}, "formation_energy_from_the_elements_in_mid_gap": {"about": "The guest comes from its element at 0 K, and any atom that it replaces returns to its own, so no compound limits their chemical potentials. The Fermi level is in the middle of HSE06's gap, and each method has its own lowest charge there. The elements have r²SCAN's structures and magnetic orders in each method, but for weak moments and moves worth under 0.05 eV, and any change that r²SCAN found in a larger supercell is added in each. Unless it's noted otherwise, the r²SCAN and rev-vdW-DF2 values are VASP's, shifted by our DFT code's difference from it on single points in r²SCAN. The HSE06 value comes from the same code and supercells as its levels, with no dispersion forces. The rev-vdW-DF2 value comes from single points in VASP on r²SCAN's structures and spins, at each charge within 0.5 eV of the lowest in r²SCAN. HSE06's and rev-vdW-DF2's formation energies haven't been checked against measurements. HSE06's value rests on elemental V, and a hybrid is poorly suited to a metal with partly filled d bands.", "r²SCAN": {"program": "VASP, shifted towards our DFT code", "charge": -1, "energy_eV": 1.48}, "HSE06": {"program": "our DFT code", "charge": -1, "energy_eV": 1.17, "by_charge_with_fermi_level_at_valence_band_top_eV": {"0": 1.51, "−1": 1.55}}, "rev-vdW-DF2": {"program": "VASP, shifted towards our DFT code", "charge": -1, "energy_eV": 1.94}, "agreement": {"on_the_sign": "they agree", "spread_eV": 0.77, "spread_as_percent_of_the_mean_size": 50}}, "explaining_quantities": {"about": "These are for the first supercell, and the charges that came out stable, except those whose energy is only an estimate. Each functional relaxes from the last one's structure, and stops once it's predicted to gain under 8 meV more (16 in r²SCAN, after its first step), so distances may be a few hundredths of an Å off its own minimum, or still the last one's. One k-point can split bonds that should be equal, by as much as 6% for a soft centre in a narrow gap, and so a splitting of that size doesn't show a real distortion. A guest's move off its site may be false too. Orbitals are Kohn–Sham ones at the supercell's one k-point, which misses the band edges, and count from that functional's own valence-band top with no correction for the cell's charge, so they aren't transition levels. The nearest atoms needn't all be bonded.", "host_band_edges_on_r²SCAN's_structure_with_the_mean_potentials_aligned": {"r²SCAN": {"valence_band_top_eV": 0.0, "conduction_band_bottom_eV": 0.39}, "HSE06": {"valence_band_top_eV": -0.14, "conduction_band_bottom_eV": 0.62}}, "host_static_permittivity_in_r²SCAN_principal_values": [17.6, 17.6, 17.6], "r²SCAN": {"moments_and_shares": "within VASP's atomic spheres", "nearest_atoms_of_the_replaced_atom_Å": {"Ge": [2.45, 2.45, 2.46, 2.46]}, "by_charge": {"-1": {"nearest_atoms_Å": {"Ge": [2.44, 2.44, 2.46, 2.47]}, "largest_move_of_a_host_atom_Å": 0.08, "the_cell's_moment_μB": 2, "moment_on_the_guest_μB": 1.96, "highest_filled_orbital": {"eV": -0.16, "percent_on_the_guest": 12}, "lowest_empty_orbital": {"eV": 0.84, "percent_on_the_guest": 43}}}}, "HSE06": {"moments_and_shares": "Hirshfeld's and Voronoi's, in our DFT code", "nearest_atoms_of_the_replaced_atom_Å": {"Ge": [2.45, 2.45, 2.46, 2.46]}, "by_charge": {"0": {"nearest_atoms_Å": {"Ge": [2.49, 2.49, 2.49, 2.5]}, "guest_off_its_site_Å": 0.23, "largest_move_of_a_host_atom_Å": 0.16, "the_cell's_moment_μB": 3, "moment_on_the_guest_μB": 2.42, "highest_filled_orbital": {"eV": -0.41, "percent_on_the_guest": 7}, "lowest_empty_orbital": {"eV": 0.18, "percent_on_the_guest": 11}}, "-1": {"nearest_atoms_Å": {"Ge": [2.45, 2.45, 2.47, 2.48]}, "largest_move_of_a_host_atom_Å": 0.07, "the_cell's_moment_μB": 2, "moment_on_the_guest_μB": 2.14, "highest_filled_orbital": {"eV": -0.24, "percent_on_the_guest": 8}, "lowest_empty_orbital": {"eV": 1.23, "percent_on_the_guest": 31}}}}, "DD-RSH-CAM": {"moments_and_shares": "Hirshfeld's and Voronoi's, in our DFT code", "nearest_atoms_of_the_replaced_atom_Å": {"Ge": [2.45, 2.45, 2.46, 2.46]}, "by_charge": {"0": {"nearest_atoms_Å": {"Ge": [2.51, 2.51, 2.52, 2.52]}, "guest_off_its_site_Å": 0.33, "largest_move_of_a_host_atom_Å": 0.24, "the_cell's_moment_μB": 3, "moment_on_the_guest_μB": 2.56, "highest_filled_orbital": {"eV": -0.43, "percent_on_the_guest": 7}, "lowest_empty_orbital": {"eV": 0.3, "percent_on_the_guest": 10}}, "-1": {"nearest_atoms_Å": {"Ge": [2.46, 2.46, 2.49, 2.49]}, "largest_move_of_a_host_atom_Å": 0.09, "the_cell's_moment_μB": 2, "moment_on_the_guest_μB": 2.26, "highest_filled_orbital": {"eV": -0.15, "percent_on_the_guest": 8}, "lowest_empty_orbital": {"eV": 1.2, "percent_on_the_guest": 27}}}}}, "structure": {"host": {"relaxed_in": "r²SCAN", "relaxed_by": "our DFT code", "origin_choice": 2, "cell": {"a": 5.676}, "sites": [["Ge", "8a", 0.125, 0.125, 0.125]], "starting_structure": "a measured one from the Crystallography Open Database"}, "defect_in_r²SCAN": {"supercell_vectors_Å": [[8.515, -8.515, 0.0], [8.515, 0.0, 8.515], [0.0, -8.515, 8.515]], "the_16_nearest_atoms_from_the_guest_by_charge_Å": {"-1": [["Ge", 1.46, -1.44, 1.33], ["Ge", -1.44, 1.47, 1.32], ["Ge", -1.36, -1.36, -1.54], ["Ge", 1.37, 1.38, -1.52], ["Ge", 0.02, -2.84, 2.73], ["Ge", -2.84, 0.03, 2.73], ["Ge", 2.86, 0.0, 2.73], ["Ge", 0.0, 2.87, 2.73], ["Ge", -2.82, -2.82, -0.18], ["Ge", 2.83, 2.84, -0.17], ["Ge", 2.86, -2.83, -0.12], ["Ge", -2.84, 2.86, -0.12], ["Ge", 0.0, -2.82, -2.96], ["Ge", -2.82, 0.0, -2.95], ["Ge", 2.84, 0.03, -2.95], ["Ge", 0.02, 2.84, -2.95]]}}}, "notes": {"on all the methods": ["Charges from +1 to −3 were calculated, in a supercell of 54 atoms whose images lie 12.0 Å apart. There, at one mean-value k-point, away from Γ, VASP relaxed 68 defect structures with PBEsol, and then, with r²SCAN, the best at each charge that the defect held. A relaxation stops, often at its first step in the second functional, once it is predicted to gain under 4 meV more in the first or 8 meV in the second (16 after its first step), and that gain is counted. One that runs out of steps may have up to 50 meV left. The size correction (after Kumagai and Oba) uses a static permittivity of 17.6. Across a direct gap of only 0.35 eV that permittivity may be too large, and so the correction too small. Of the structures in PBEsol, 28 began from random distortions, at charges of 0, −1 and −2, and eleven of these came to no usable end. Where PBEsol left other forms near the best there, the lowest few were relaxed in r²SCAN too. Last, four in PBEsol began from the best structure of a nearby charge, which led to a lower state at a charge of +1. That stage, with its finds carried to nearby charges, lowered the first supercell's own state by 0.17 eV at +1.", "Only the nearest neighbours are listed, so longer bonds may be left out.", "Every value leaves out spin–orbit coupling, which in r²SCAN narrows the host's gap by 0.09 eV (26%).", "The host was relaxed with its symmetry kept. On a coarser k-mesh that both codes took, VASP's gap with the supercell's PAW files differs from our DFT code's in HSE06 by −0.033 eV (−4.3%), and in DD-RSH-CAM by −0.028 eV (−4.0%).", "DD-RSH-CAM's share of exact exchange comes from the electronic permittivity in r²SCAN, and wasn't made self-consistent. Fitted to the screening in the random-phase approximation on r²SCAN's bands, its inverse range is 1.20 Å⁻¹.", "On r²SCAN's lattice Ge's conduction-band bottom lies at Γ in r²SCAN, and in HSE06 the valleys at Γ and L are level to within 0.01 eV. A shallow donor's estimate takes the mass at Γ, which is much lighter, so it is too shallow.", "The search can still miss a lower structure. In 91 settled defects of a random sample, twelve further random starting structures at each charge that they held lowered the least energy at some Fermi level by over 0.1 eV in 11, in r²SCAN's first supercell. The median of those falls was 0.4 eV (17% of the gap), and the largest 1.9 eV. Counting unstable charges too, 27 of 424 states fell by over 0.1 eV. This record's values include no such further random structures.", "At a charge of +1, the search's last stage replaced its earlier state, for a gain of under 0.5 eV. That earlier state could still be the lower in a larger supercell or a hybrid.", "To scale any error here, 0.1 eV is 13% of this crystal's gap in HSE06. The tests and other runs of ours that the methods' notes cite mostly used earlier builds of the programs."], "on r²SCAN": ["Aligned by the mean electrostatic potential, HSE06's valence-band top lies 0.14 eV below r²SCAN's, and its conduction-band bottom 0.23 eV above r²SCAN's, whose gap is 0.39 eV with the supercell's settings. Unless it is said below, a deep level stays put while those edges move, so its depth changes by that edge's shift.", "With r²SCAN, VASP also relaxed the states that are stable or nearly so in a larger supercell, of 128 atoms whose images lie 16.1 Å apart, and corrected them likewise. That changed their energies by +0.01 eV at 0 and +0.02 eV at −1. In that cell they and the perfect crystal were last relaxed with four k-points in place of one, which by itself changed their energies by up to 0.03 eV, except that a state with a trapped or a widely spread carrier kept one, and takes that change from a state without it. The results include those changes, while the structures are the first cell's. Any other charge takes the change of the nearest one that was repeated. Counting from the valence-band top, the first cell alone gave (0/−1) not settled.", "The level (0/−1) isn't given: a further hole may well be held like the one before it, but this method can't show how deeply. It isn't known whether the defect can turn positive.", "At a charge of −1, with two unpaired electrons and 88% of the atoms' spin on one V, it has 4 Ge at 2.44 to 2.47 Å, where Ge had 4 Ge at 2.46 Å.", "Where V has a partly filled d or f shell, its levels are less sure, since r²SCAN misplaces such a shell. At a charge of +1 a state with two unpaired electrons lay lowest in PBEsol, but had some of its charge in a band. So the one that was kept, with no unpaired electrons, may be an excited state, and that charge more stable than it seems.", "These further numbers aren't settled. By r²SCAN's own states, at +1, 0, −1, −2 and −3, (0/−1) lies 0.02 eV inside the valence band. A carrier in a wide orbital is counted from its band edge there, and moves with it from r²SCAN to HSE06. The energy of so spread a hole depends on the cell. At its one k-point, the perfect crystal's highest filled level lies 0.22 eV below the valence-band top.", "These numbers aren't settled, and are only for information. With the Fermi level at the valence-band top, the formation energy came out at 2.53 eV or less at a charge of 0. A bound isn't a run's energy, but that of the next charge with a weakly bound carrier added.", "With the Fermi level at the valence-band top, the formation energy is 5.52 eV at a charge of −3. By these runs that charge is never stable, and in a larger cell the defect may not keep it.", "No formation energy is given at a charge of +1, where the spin that lay lowest in PBEsol had some of its charge in a band, so that the one that was kept may be an excited state.", "The chemical potentials rest on energies at 0 K in r²SCAN, by our DFT code, of the elements, the host and any competing phases, each relaxed within its symmetry and searched for lower magnetic states in small cells. Those phases were picked from lists of known and predicted crystals by earlier calculations and learned potentials' estimates, so one may have been missed. Unmeasured cells that seem to be only the host with a little of the guest weren't counted."], "on HSE06": ["Our DFT code then relaxed the perfect cell and six of the defect's structures in HSE06, on the same lattice. The perfect cell's atoms hardly moved. The valence-band top is the perfect cell's highest level, moved by HSE06's step from its k-point to the true top, and the gap of 0.8 eV is HSE06's by our DFT code.", "A carrier is widely spread in the hybrid. In so small a cell such a hole's exchange with itself and the size correction tend to make its level too deep, and it may really be shallow.", "At each structure's end our DFT code searched for a lower electronic state, with the net spin free. The atoms were held in that search, so it can miss a state that is lower only once they have moved. At a charge of +1 it found a state 0.58 eV lower, with a net moment of 2.0 μB, which isn't counted, since a carrier is in a band or a wide orbital there, which gains too much by exchange with itself in so small a cell.", "With r²SCAN, VASP also relaxed the states that are stable or nearly so in a larger supercell, of 128 atoms whose images lie 16.1 Å apart, and corrected them likewise. That changed their energies by +0.01 eV at 0 and +0.02 eV at −1. In that cell they and the perfect crystal were last relaxed with four k-points in place of one, which by itself changed their energies by up to 0.03 eV, except that a state with a trapped or a widely spread carrier kept one, and takes that change from a state without it. HSE06 wasn't run in that cell, and its energies at those charges are given the same changes. Any other charge takes the change of the nearest one that was repeated.", "As the Fermi level rises through the gap, the defect's charge goes from 0 to −1. (0/−1) lies 0.04 eV above the valence-band top and 0.72 eV below the conduction-band bottom. No positive state was found to be stable in the gap.", "Counting from the valence-band top, the study from r²SCAN's energies, in the same gap, has (0/−1) not settled.", "At a charge of 0, with three unpaired electrons and 80% of the atoms' spin on one V, it has 4 Ge at 2.49 Å, where Ge had 4 Ge at 2.46 Å. At a charge of −1, with two unpaired electrons and 91% of the atoms' spin on one V, it has 4 Ge at 2.45 to 2.48 Å, where Ge had 4 Ge at 2.46 Å.", "The defect's own relaxation in HSE06 gained 0.02 eV at +1, 0.02 eV at 0, 0.01 eV at −1, 0.01 eV at −2 and 0.03 eV at −3. At a charge of 0 a carrier has a wide orbital, which in so small a cell gains up to 0.11 eV too much by exchange with itself, so it may be bound that much less.", "Where V has a partly filled d or f shell, its levels are less sure, since its starting structures and spins come from semilocal functionals, and a hybrid too can misplace such a shell."], "on DD-RSH-CAM": ["Our DFT code then relaxed the perfect cell and six of the defect's structures in DD-RSH-CAM, on the same lattice. The perfect cell's atoms hardly moved. The valence-band top is the perfect cell's highest level, moved by DD-RSH-CAM's step from its k-point to the true top, and the gap of 0.7 eV is DD-RSH-CAM's by our DFT code. DD-RSH-CAM's share of exact exchange falls from 100% at short range to 6% at long range, which is the inverse of the crystal's electronic permittivity, and is half way between at 0.4 Å.", "A carrier is widely spread in the hybrid. In so small a cell such a hole's exchange with itself and the size correction tend to make its level too deep, and it may really be shallow.", "At each structure's end our DFT code searched for a lower electronic state, with the net spin free. The atoms were held in that search, so it can miss a state that is lower only once they have moved. At a charge of +1 it found a state 1.20 eV lower, with a net moment of 2.0 μB, which isn't counted, since a carrier is in a band or a wide orbital there, which gains too much by exchange with itself in so small a cell.", "With r²SCAN, VASP also relaxed the states that are stable or nearly so in a larger supercell, of 128 atoms whose images lie 16.1 Å apart, and corrected them likewise. That changed their energies by +0.01 eV at 0 and +0.02 eV at −1. In that cell they and the perfect crystal were last relaxed with four k-points in place of one, which by itself changed their energies by up to 0.03 eV, except that a state with a trapped or a widely spread carrier kept one, and takes that change from a state without it. DD-RSH-CAM wasn't run in that cell, and its energies at those charges are given the same changes. Any other charge takes the change of the nearest one that was repeated.", "As the Fermi level rises through the gap, the defect's charge goes from 0 to −1. (0/−1) lies 0.14 eV above the valence-band top and 0.57 eV below the conduction-band bottom. No positive state was found to be stable in the gap.", "Counting from the valence-band top, the study from r²SCAN's energies, in HSE06's gap of 0.8 eV, has (0/−1) not settled.", "At a charge of 0, with three unpaired electrons and 85% of the atoms' spin on one V, it has 4 Ge at 2.52 Å, where Ge had 4 Ge at 2.46 Å, and lies 0.3 Å off the site. At a charge of −1, with two unpaired electrons and 89% of the atoms' spin on one V, it has 4 Ge at 2.46 to 2.49 Å, where Ge had 4 Ge at 2.46 Å.", "In DD-RSH-CAM some of the charge is in a band at a charge of −3, so that state is left out.", "The defect's own relaxation in DD-RSH-CAM gained 0.03 eV at +1, 0.05 eV at 0, 0.02 eV at −1 and 0.03 eV at −2. At a charge of 0 a carrier has a wide orbital, which in so small a cell gains up to 0.10 eV too much by exchange with itself, so it may be bound that much less.", "Where V has a partly filled d or f shell, its levels are less sure, since its starting structures and spins come from semilocal functionals, and a hybrid too can misplace such a shell."]}, "run_times": ["HSE06 single point, with a search for lower states, in our DFT code (54 atoms): 199 s on 8 vCPUs (AMD EPYC).", "HSE06 relaxation, with a search for lower states, in our DFT code, 2 runs (54 atoms): 86 to 2,449 s each on 8 vCPUs (AMD EPYC, Intel Xeon).", "HSE06 band edges of the host in our DFT code (2 atoms): 5 s on 16 vCPUs (AMD EPYC).", "HSE06 relaxation, with a search for lower states, in our DFT code, 5 runs (54 atoms): 17 to 26 s each on one H200.", "DD-RSH-CAM single point, with a search for lower states, in our DFT code (54 atoms): 235 s on 8 vCPUs (AMD EPYC).", "DD-RSH-CAM relaxation, with a search for lower states, in our DFT code, 2 runs (54 atoms): 99 to 2,095 s each on 8 vCPUs (AMD EPYC, Intel Xeon).", "DD-RSH-CAM band edges of the host in our DFT code (2 atoms): 5 s on 16 vCPUs (AMD EPYC).", "DD-RSH-CAM relaxation, with a search for lower states, in our DFT code, 5 runs (54 atoms): 30 to 56 s each on one H200.", "HSE06 single point of a reference in our DFT code, 2 runs (1 to 2 atoms): 14 to 18 s each on 8 vCPUs (AMD EPYC).", "r²SCAN single point, with a search for lower states, in our DFT code, 2 runs (54 atoms): 49 to 80 s each on 8 vCPUs (AMD EPYC).", "r²SCAN single point of a reference in our DFT code, 2 runs (1 to 2 atoms): 3 to 4 s each on 8 vCPUs (AMD EPYC)."]}